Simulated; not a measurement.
{"material": "amorphous Si₁O₀.₈N₀.₈ on monolayer WS₂", "family": "amorphous insulators on monolayer channels", "design": {"channel": "WS2", "host": "Si", "guest": null, "share": 0.5, "nitrogen": 0.5}, "what": "one periodic stack of amorphous Si₁O₀.₈N₀.₈ and monolayer WS₂, with two interfaces", "formula": "W12H8N44O44S24Si53", "method": "A stack is periodic, with one perfect trigonal prismatic sheet of 12 formula units between the two faces of a film of the insulator. The film was melted and quenched alone by the learned potential PET-MAD, with every mass set to 25 u, and four hydrogens on each face, which extra anions balance (two H₂O in an oxide). Restraints kept it within 21 Å, the anions apart, and each hydrogen on an anion near its face. That potential, with D3's dispersion, laid the sheet on the film and set the stack's height. Then r²SCAN+rVV10 relaxed its atoms for up to about eight steps at Γ, and r²SCAN at one other k-point lined up the sheet and the film's middle by the potentials at their atoms. The insulator's edges are medians over 5 cells of the glass alone, which PET-MAD quenched and r²SCAN relaxed. They are from PBE0 with 1/ε∞ of exact exchange, in one snapshot of PET-MAD's zero-point and 300 K vibrations. The sheet is cut from the 2H crystal, as r²SCAN+rVV10 relaxes that. Its edges are the free sheet's in HSE06, each moved as spin–orbit coupling moves r²SCAN's. The code is our DFT code, but for the crystal, the spin–orbit shifts and the glass's ε∞, which are VASP's.", "check_against_measurements": {"summary": "This method failed its check, against 20 barriers for holes by photoemission on MoS₂ and WS₂ of one or more layers. A change of insulator was 1.31 eV off (root mean square), where 0.5 was allowed and predicting no change gives 1.28. The values were 1.0 eV off, and the worst, one each of TiO₂ and ZnO, 2.5 eV. Three changes of channel on silica were 0.95 eV off, against 0.57. Six conduction edges by internal photoemission were from 0.4 eV too low to 1.4 eV too high. These figures are from before hydrogen was tethered to the anions in the melt. The channel's gap, which the barrier for electrons subtracts, is unchecked, as are the density, the permittivity and the bonds.", "properties": {}}, "caveats": ["The barriers rest on the dipoles of the film's faces, which the potential and the assumed amount of hydrogen set, and the standard errors leave that out. The potential feels no long-range field, and nothing keeps a film unpolarised. So a stack's barriers are for the film's middle, between faces whose own can differ by 2 eV. An insulator that is grown on a sheet may meet it quite differently, and its screening of the sheet's gap isn't included.", "A stack has a gap if r²SCAN gives it over 0.3 eV at its one k-point. The others are averaged in, and the mean is unsound if they are the majority.", "By our own rule, a cell is partly crystallised if its cations' strongest Bragg peak is over half a perfect crystal's. Glassy ones have 0.15 to 0.4 of it, and some lie between.", "The hybrid's gaps of these glasses can miss those of real films by about 2 eV either way. Silica's is 9.9 eV against a measured 8.9 (Afanas'ev and Stesmans, 2000).", "The quick quench leaves defects in some films, such as molecules of water, or silicon with under four anions."], "against_photoemission": "This very pair wasn't compared. In the check's SiO₂ on monolayer WS₂, the barrier for holes is 0.97 eV above one group's measured value. In the check's SiO₂ on multilayer WS₂, the insulator's conduction edge over the channel's valence edge is 0.59 eV above one group's measured value, and the barrier for holes is 0.85 eV above one group's measured value. Nitrogen moves the valence edge, and this design may miss by another amount.", "this_stack": {"electron_barrier_ev": 2.85, "hole_barrier_ev": 1.487, "r2scan_gap_at_one_k_point_ev": 1.645}, "mean_of_all_stacks": {"electron_barrier_ev": 2.392, "hole_barrier_ev": 1.946, "percent_with_a_gap": 81.25}, "partly_crystallised": false, "strongest_bragg_peak_of_the_cations": 0.225, "closest_pair_across_without_hydrogen": {"atoms": "S–O", "angstrom": 2.88}, "hydrogens_on_no_anion": 0, "oxygens_with_two_or_more_hydrogens": 0, "silicons_with_under_four_anions": 2, "quench_ps": 13.8, "structure_from_learned_potential": {"lattice_angstrom": [[10.97, 0.0, 0.0], [-5.485, 9.5, 0.0], [0.0, 0.0, 27.016]], "sites_fractional": [["W", 0.1626, 0.6698, 0.0481], ["S", 0.8261, 0.3337, 0.9912], ["S", 0.8297, 0.3366, 0.1061], ["W", 0.3286, 0.0029, 0.048], ["S", 0.9954, 0.6697, 0.991], ["S", 0.9955, 0.6698, 0.1057], ["W", 0.1628, 0.1695, 0.0472], ["S", 0.8286, 0.8354, 0.9898], ["S", 0.8285, 0.8363, 0.1055], ["W", 0.3286, 0.5026, 0.0477], ["S", 0.9952, 0.17, 0.9895], ["S", 0.9963, 0.1707, 0.1041], ["W", 0.4949, 0.8358, 0.0482], ["S", 0.1616, 0.5032, 0.9899], ["S", 0.1616, 0.5025, 0.1055], ["W", 0.495, 0.3361, 0.0479], ["S", 0.1626, 0.0025, 0.9896], ["S", 0.1619, 0.0038, 0.1056], ["W", 0.6617, 0.6691, 0.0477], ["S", 0.3293, 0.3367, 0.9897], ["S", 0.328, 0.3361, 0.1055], ["W", 0.8286, 0.0024, 0.0476], ["S", 0.4953, 0.6698, 0.9901], ["S", 0.4956, 0.6692, 0.1056], ["W", 0.6611, 0.1688, 0.0488], ["S", 0.3286, 0.836, 0.9902], ["S", 0.3284, 0.8362, 0.1059], ["W", 0.828, 0.502, 0.0482], ["S", 0.4958, 0.1696, 0.9903], ["S", 0.4944, 0.1699, 0.1062], ["W", 0.9961, 0.8374, 0.0479], ["S", 0.6627, 0.5024, 0.9901], ["S", 0.662, 0.5033, 0.1057], ["W", 0.995, 0.3364, 0.0475], ["S", 0.6609, 0.0031, 0.9907], ["S", 0.6627, 0.0022, 0.1061], ["O", 0.6164, 0.6747, 0.8753], ["Si", 0.2236, 0.2793, 0.3086], ["Si", 0.3989, 0.782, 0.683], ["N", 0.7068, 0.9757, 0.7204], ["Si", 0.9524, 0.5489, 0.5549], ["Si", 0.6804, 0.202, 0.8012], ["Si", 0.3529, 0.0354, 0.655], ["N", 0.2936, 0.0331, 0.5941], ["Si", 0.0679, 0.8691, 0.7169], ["O", 0.9257, 0.9175, 0.5489], ["O", 0.6091, 0.6187, 0.3116], ["O", 0.7056, 0.0062, 0.6225], ["N", 0.1721, 0.1521, 0.5299], ["O", 0.1479, 0.2963, 0.3674], ["O", 0.6508, 0.0641, 0.2746], ["Si", 0.6824, 0.4619, 0.7804], ["N", 0.8195, 0.8975, 0.2763], ["Si", 0.1572, 0.5129, 0.4904], ["N", 0.9542, 0.1104, 0.2153], ["N", 0.6972, 0.9301, 0.4348], ["N", 0.9893, 0.4665, 0.6998], ["N", 0.637, 0.8679, 0.3368], ["Si", 0.5577, 0.3611, 0.6756], ["N", 0.1742, 0.3714, 0.6592], ["Si", 0.4182, 0.9925, 0.3738], ["N", 0.4308, 0.9314, 0.651], ["Si", 0.9118, 0.4369, 0.844], ["N", 0.2445, 0.4536, 0.7559], ["O", 0.4454, 0.3623, 0.8678], ["Si", 0.9134, 0.1655, 0.8367], ["N", 0.3233, 0.6164, 0.5034], ["N", 0.9019, 0.1345, 0.3177], ["O", 0.0778, 0.0871, 0.628], ["N", 0.8368, 0.3694, 0.5602], ["Si", 0.5337, 0.7007, 0.6024], ["Si", 0.7441, 0.9987, 0.2973], ["O", 0.5116, 0.7406, 0.6596], ["O", 0.0442, 0.602, 0.6057], ["Si", 0.0387, 0.0023, 0.5033], ["N", 0.7012, 0.4348, 0.717], ["O", 0.774, 0.2526, 0.7506], ["O", 0.9548, 0.2194, 0.5947], ["Si", 0.6875, 0.8363, 0.8552], ["Si", 0.3901, 0.4185, 0.7518], ["Si", 0.0668, 0.6216, 0.6651], ["N", 0.9294, 0.1529, 0.6892], ["O", 0.3417, 0.5268, 0.8458], ["O", 0.9531, 0.9227, 0.7184], ["N", 0.5902, 0.2904, 0.8075], ["O", 0.8155, 0.1433, 0.5084], ["Si", 0.2672, 0.9594, 0.4683], ["O", 0.324, 0.0672, 0.8343], ["Si", 0.9794, 0.059, 0.2719], ["Si", 0.6067, 0.1399, 0.3174], ["O", 0.8957, 0.2185, 0.4158], ["N", 0.0551, 0.9755, 0.8582], ["N", 0.7946, 0.9943, 0.8798], ["N", 0.4415, 0.4198, 0.6926], ["Si", 0.3865, 0.7726, 0.5236], ["Si", 0.1858, 0.4549, 0.8167], ["Si", 0.7276, 0.7821, 0.3245], ["O", 0.1633, 0.4675, 0.4318], ["N", 0.8126, 0.7741, 0.3774], ["O", 0.4659, 0.1877, 0.6786], ["Si", 0.6877, 0.2875, 0.599], ["Si", 0.8094, 0.3614, 0.7052], ["N", 0.3972, 0.3431, 0.3216], ["Si", 0.8036, 0.6115, 0.3842], ["O", 0.0551, 0.5793, 0.5049], ["Si", 0.5534, 0.9727, 0.6031], ["Si", 0.3365, 0.406, 0.6426], ["N", 0.3732, 0.1255, 0.4917], ["O", 0.1243, 0.7725, 0.8586], ["N", 0.0798, 0.5317, 0.8158], ["Si", 0.5484, 0.4841, 0.5734], ["O", 0.2194, 0.979, 0.6923], ["O", 0.8674, 0.5722, 0.3349], ["Si", 0.7599, 0.1, 0.6729], ["O", 0.0675, 0.3614, 0.5177], ["N", 0.4864, 0.3936, 0.5226], ["Si", 0.2625, 0.4072, 0.4133], ["O", 0.1886, 0.4007, 0.2828], ["Si", 0.5921, 0.9226, 0.3877], ["Si", 0.8717, 0.4407, 0.312], ["O", 0.2225, 0.6516, 0.312], ["Si", 0.0391, 0.2086, 0.6417], ["O", 0.4303, 0.8159, 0.7419], ["Si", 0.3425, 0.2645, 0.4993], ["O", 0.0118, 0.7269, 0.6831], ["O", 0.5781, 0.034, 0.7996], ["Si", 0.5847, 0.9166, 0.7645], ["N", 0.568, 0.1193, 0.5731], ["O", 0.9083, 0.616, 0.4277], ["O", 0.3224, 0.2719, 0.6135], ["O", 0.7148, 0.3086, 0.3089], ["O", 0.4323, 0.0729, 0.3192], ["O", 0.4044, 0.5222, 0.3843], ["N", 0.7394, 0.245, 0.6561], ["O", 0.4156, 0.8411, 0.3856], ["N", 0.6205, 0.3996, 0.6144], ["O", 0.9898, 0.405, 0.3446], ["N", 0.3524, 0.9006, 0.5095], ["O", 0.0776, 0.302, 0.8449], ["O", 0.2936, 0.9784, 0.408], ["N", 0.5527, 0.5192, 0.7872], ["N", 0.6663, 0.6761, 0.5778], ["O", 0.6359, 0.4881, 0.3855], ["N", 0.913, 0.066, 0.7924], ["O", 0.9286, 0.4833, 0.9018], ["Si", 0.4179, 0.2384, 0.8246], ["N", 0.1428, 0.1193, 0.2889], ["Si", 0.4078, 0.0599, 0.5443], ["N", 0.8184, 0.2551, 0.8428], ["N", 0.7918, 0.7409, 0.4762], ["Si", 0.8089, 0.8575, 0.4331], ["O", 0.3309, 0.2655, 0.7803], ["Si", 0.9731, 0.2472, 0.3637], ["Si", 0.8392, 0.0891, 0.4561], ["Si", 0.1626, 0.9258, 0.8322], ["Si", 0.9175, 0.2726, 0.5453], ["O", 0.9835, 0.4847, 0.2655], ["N", 0.4262, 0.5259, 0.6001], ["Si", 0.8858, 0.0245, 0.7337], ["Si", 0.1174, 0.4929, 0.2964], ["Si", 0.0437, 0.672, 0.8079], ["Si", 0.4893, 0.5218, 0.8464], ["Si", 0.9384, 0.7141, 0.4772], ["Si", 0.5146, 0.493, 0.3512], ["N", 0.5049, 0.8223, 0.5691], ["N", 0.6049, 0.086, 0.3778], ["Si", 0.8065, 0.7503, 0.5411], ["O", 0.6141, 0.8193, 0.8035], ["N", 0.1017, 0.8285, 0.7753], ["N", 0.8542, 0.5396, 0.809], ["O", 0.2887, 0.3053, 0.4475], ["Si", 0.1562, 0.474, 0.7039], ["N", 0.0894, 0.8827, 0.4784], ["N", 0.2305, 0.6473, 0.6809], ["N", 0.8899, 0.6523, 0.537], ["Si", 0.2057, 0.1254, 0.5897], ["N", 0.9499, 0.0222, 0.4539], ["H", 0.885, 0.0403, 0.191], ["H", 0.0338, 0.1927, 0.1977], ["H", 0.2973, 0.6837, 0.3365], ["H", 0.4215, 0.2684, 0.3117], ["H", 0.9976, 0.9247, 0.8883], ["H", 0.0056, 0.0109, 0.8349], ["H", 0.9929, 0.582, 0.9081], ["H", 0.7911, 0.0019, 0.9174]]}, "structure_after_r2scan": {"lattice_angstrom": [[10.97, 0.0, 0.0], [-5.485, 9.5, 0.0], [0.0, 0.0, 27.016]], "sites_fractional": [["W", 0.1106, 0.6685, 0.0473], ["S", 0.774, 0.3335, 0.9893], ["S", 0.7768, 0.335, 0.1054], ["W", 0.2765, 0.0015, 0.0473], ["S", 0.9434, 0.6692, 0.9896], ["S", 0.9435, 0.6683, 0.1054], ["W", 0.1106, 0.1684, 0.0467], ["S", 0.7766, 0.8336, 0.9895], ["S", 0.7768, 0.8357, 0.1053], ["W", 0.2769, 0.5014, 0.0474], ["S", 0.944, 0.1696, 0.9886], ["S", 0.9431, 0.1697, 0.1037], ["W", 0.4432, 0.8347, 0.0473], ["S", 0.1119, 0.5025, 0.9892], ["S", 0.1096, 0.5013, 0.1053], ["W", 0.4433, 0.3349, 0.0472], ["S", 0.1103, 0.0014, 0.989], ["S", 0.1104, 0.0026, 0.1055], ["W", 0.6098, 0.6678, 0.0474], ["S", 0.2774, 0.3354, 0.9888], ["S", 0.2762, 0.3343, 0.1053], ["W", 0.7762, 0.0015, 0.0467], ["S", 0.4434, 0.6681, 0.9892], ["S", 0.4433, 0.6681, 0.1055], ["W", 0.6095, 0.168, 0.0476], ["S", 0.2769, 0.8351, 0.9891], ["S", 0.2767, 0.835, 0.1054], ["W", 0.7762, 0.5012, 0.0473], ["S", 0.4432, 0.1681, 0.9891], ["S", 0.4429, 0.1682, 0.1055], ["W", 0.9441, 0.8358, 0.0475], ["S", 0.6098, 0.5014, 0.9891], ["S", 0.6098, 0.5013, 0.1055], ["W", 0.9429, 0.3362, 0.0465], ["S", 0.6089, 0.0015, 0.989], ["S", 0.6103, 0.0013, 0.1054], ["O", 0.625, 0.6738, 0.8756], ["Si", 0.2372, 0.2796, 0.309], ["Si", 0.4106, 0.7821, 0.6831], ["N", 0.7193, 0.9765, 0.7211], ["Si", 0.965, 0.5492, 0.5553], ["Si", 0.6916, 0.202, 0.8016], ["Si", 0.3654, 0.0359, 0.6551], ["N", 0.3074, 0.0345, 0.594], ["Si", 0.081, 0.8688, 0.717], ["O", 0.9401, 0.9191, 0.5487], ["O", 0.6224, 0.619, 0.3115], ["O", 0.7181, 0.0065, 0.6228], ["N", 0.1871, 0.154, 0.5295], ["O", 0.1615, 0.2963, 0.3677], ["O", 0.6646, 0.0639, 0.2752], ["Si", 0.6941, 0.4626, 0.7807], ["N", 0.8337, 0.8994, 0.2772], ["Si", 0.1685, 0.5131, 0.4899], ["N", 0.9735, 0.1082, 0.2145], ["N", 0.71, 0.9296, 0.4354], ["N", 0.0009, 0.4673, 0.7006], ["N", 0.6506, 0.8677, 0.3378], ["Si", 0.5694, 0.3614, 0.676], ["N", 0.186, 0.3711, 0.6595], ["Si", 0.432, 0.9944, 0.3739], ["N", 0.443, 0.9317, 0.6511], ["Si", 0.9218, 0.436, 0.8449], ["N", 0.2543, 0.4521, 0.7567], ["O", 0.457, 0.3623, 0.8685], ["Si", 0.9229, 0.1636, 0.8378], ["N", 0.3346, 0.6158, 0.5033], ["N", 0.9164, 0.1355, 0.3181], ["O", 0.0908, 0.0875, 0.6274], ["N", 0.849, 0.3696, 0.5601], ["Si", 0.5464, 0.7009, 0.6028], ["Si", 0.7576, 0.9991, 0.2988], ["O", 0.5241, 0.7414, 0.6598], ["O", 0.0574, 0.6021, 0.6059], ["Si", 0.0533, 0.0037, 0.5032], ["N", 0.7121, 0.4342, 0.7175], ["O", 0.7858, 0.2527, 0.7512], ["O", 0.9681, 0.2202, 0.5944], ["Si", 0.6987, 0.8362, 0.8553], ["Si", 0.4003, 0.4179, 0.7523], ["Si", 0.0791, 0.6214, 0.6655], ["N", 0.9416, 0.1513, 0.6888], ["O", 0.3518, 0.525, 0.8466], ["O", 0.9672, 0.9233, 0.7196], ["N", 0.6019, 0.291, 0.8077], ["O", 0.8272, 0.1421, 0.5088], ["Si", 0.2813, 0.9607, 0.4682], ["O", 0.3361, 0.0679, 0.835], ["Si", 0.9936, 0.0604, 0.2721], ["Si", 0.6207, 0.1411, 0.3177], ["O", 0.9075, 0.2183, 0.416], ["N", 0.0694, 0.9779, 0.8578], ["N", 0.8073, 0.9957, 0.8794], ["N", 0.4525, 0.419, 0.6932], ["Si", 0.3987, 0.7721, 0.5237], ["Si", 0.1956, 0.453, 0.8176], ["Si", 0.7405, 0.782, 0.3246], ["O", 0.1761, 0.4686, 0.4311], ["N", 0.825, 0.7735, 0.3777], ["O", 0.4786, 0.1879, 0.6789], ["Si", 0.7005, 0.2877, 0.5995], ["Si", 0.8205, 0.3615, 0.7058], ["N", 0.4109, 0.3427, 0.3218], ["Si", 0.8167, 0.6115, 0.3846], ["O", 0.0676, 0.5806, 0.5048], ["Si", 0.5658, 0.9726, 0.6034], ["Si", 0.3484, 0.4058, 0.643], ["N", 0.3876, 0.1267, 0.4915], ["O", 0.1346, 0.773, 0.8589], ["N", 0.0911, 0.5313, 0.8173], ["Si", 0.5626, 0.4848, 0.5737], ["O", 0.2316, 0.9799, 0.6922], ["O", 0.8813, 0.5727, 0.3353], ["Si", 0.7723, 0.1, 0.6733], ["O", 0.0779, 0.3609, 0.5164], ["N", 0.5013, 0.3963, 0.5223], ["Si", 0.2767, 0.4091, 0.4135], ["O", 0.2026, 0.4015, 0.2833], ["Si", 0.6043, 0.9223, 0.3885], ["Si", 0.8861, 0.4418, 0.3123], ["O", 0.2364, 0.6522, 0.3134], ["Si", 0.0518, 0.2084, 0.6415], ["O", 0.4412, 0.8156, 0.742], ["Si", 0.3577, 0.2667, 0.4992], ["O", 0.0242, 0.7274, 0.6828], ["O", 0.5887, 0.0341, 0.7996], ["Si", 0.5955, 0.9164, 0.7647], ["N", 0.5814, 0.1196, 0.5732], ["O", 0.9211, 0.615, 0.4281], ["O", 0.3356, 0.2725, 0.6137], ["O", 0.7294, 0.3096, 0.3087], ["O", 0.4465, 0.0749, 0.3192], ["O", 0.4174, 0.5236, 0.3835], ["N", 0.7518, 0.2454, 0.6566], ["O", 0.4279, 0.8424, 0.3866], ["N", 0.6332, 0.3998, 0.6147], ["O", 0.0039, 0.4059, 0.3453], ["N", 0.3666, 0.9013, 0.509], ["O", 0.0878, 0.3007, 0.8461], ["O", 0.3075, 0.9814, 0.4078], ["N", 0.5632, 0.5181, 0.7878], ["N", 0.6794, 0.6777, 0.5777], ["O", 0.6489, 0.488, 0.3857], ["N", 0.9252, 0.0677, 0.7925], ["O", 0.9336, 0.4821, 0.9029], ["Si", 0.4301, 0.239, 0.825], ["N", 0.157, 0.1199, 0.2889], ["Si", 0.4215, 0.0611, 0.5443], ["N", 0.8286, 0.2543, 0.8435], ["N", 0.8071, 0.7423, 0.4764], ["Si", 0.8232, 0.8585, 0.4333], ["O", 0.3417, 0.265, 0.7809], ["Si", 0.987, 0.2478, 0.3643], ["Si", 0.8521, 0.089, 0.4565], ["Si", 0.1759, 0.9259, 0.8317], ["Si", 0.9295, 0.2729, 0.5452], ["O", 0.9988, 0.4864, 0.2661], ["N", 0.44, 0.526, 0.6007], ["Si", 0.8984, 0.0249, 0.734], ["Si", 0.1322, 0.4943, 0.2972], ["Si", 0.0555, 0.6712, 0.8082], ["Si", 0.4998, 0.5212, 0.8468], ["Si", 0.9526, 0.7137, 0.4776], ["Si", 0.5282, 0.4931, 0.3512], ["N", 0.5167, 0.8218, 0.5692], ["N", 0.6182, 0.0855, 0.3776], ["Si", 0.8204, 0.7518, 0.5413], ["O", 0.6238, 0.8196, 0.8042], ["N", 0.116, 0.8273, 0.7751], ["N", 0.8666, 0.5395, 0.809], ["O", 0.3034, 0.3067, 0.4471], ["Si", 0.1672, 0.4732, 0.7044], ["N", 0.1034, 0.8832, 0.4783], ["N", 0.2425, 0.6466, 0.681], ["N", 0.9022, 0.6523, 0.5373], ["Si", 0.2193, 0.1265, 0.5895], ["N", 0.9637, 0.0232, 0.4539], ["H", 0.8898, 0.0494, 0.1927], ["H", 0.0482, 0.1945, 0.1971], ["H", 0.3118, 0.6855, 0.3376], ["H", 0.435, 0.2681, 0.3117], ["H", 0.9924, 0.9033, 0.879], ["H", 0.0266, 0.0179, 0.8332], ["H", 0.9952, 0.5821, 0.9078], ["H", 0.811, 0.0036, 0.917]]}, "definitions": "The barrier for holes is the channel's valence edge less the insulator's, and that for electrons is the insulator's conduction edge less the channel's. By our own rule, the glass's valence edge passes over one filled level for every 20 anions, which in oxides usually puts it 0.2 to 0.7 eV under the highest, and with nitrogen can put it further. Its conduction edge passes over up to as many empty levels that are spread over fewer than ten atoms.", "run_times": ["r²SCAN and HSE06 on the channel in our DFT code, 2 runs (3 to 12 atoms): 22 to 28 s each on 16 vCPUs (AMD EPYC, Intel Xeon).", "melt, quench and vibrations of the glass with PET-MAD, 6 runs (125 atoms): 1,807 to 3,124 s each on 4 vCPUs (AMD EPYC).", "r²SCAN relaxation of the glass in our DFT code, 5 runs (125 atoms): 89 to 434 s each on 16 vCPUs (AMD EPYC).", "levels of the glass in our DFT code, once with HSE06 and twice with dielectric-dependent PBE0, 5 runs (125 atoms): 281 to 481 s each on 16 vCPUs (AMD EPYC, Intel Xeon).", "r²SCAN relaxation of the glass in our DFT code, with no result: 279 s on 16 vCPUs (AMD EPYC).", "melt and quench of the film with PET-MAD, 16 runs (149 atoms): 1,593 to 3,053 s each on 4 vCPUs (AMD EPYC, Intel Xeon).", "relaxation of the sheet on the film with PET-MAD and D3, 16 runs (185 atoms): 352 to 789 s each on 4 vCPUs (AMD EPYC, Intel Xeon).", "r²SCAN+rVV10 relaxation of the stack in our DFT code, 16 runs (185 atoms): 47 to 224 s each on 16 vCPUs (AMD EPYC, Intel Xeon)."]}